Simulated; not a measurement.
{"formula": "CuNiPtO4", "space_group": "Imma", "property": "orbital make-up of the electronic states", "method": {"name": "r²SCAN+U (U = 3 eV on Cu and 2.4 eV on Ni), with Löwdin's projections of the states", "program": "our DFT code", "known_error": "In our tests on eleven compounds of Cr to Ni, VASP's U, which acts on other orbitals than our DFT code's, gave the d states 1 to 9 points more of the valence edge, in one made the lowest empty state another band's, and moved the d states' centre up by up to 0.4 eV and the anion's p down by up to 0.6 in the five where those were compared, while another choice of orbitals often changes a share by 10 to 60% of itself."}, "notes": ["Our DFT code projects the states on free atoms' orbitals, made orthogonal by Löwdin's method, and our own script averages over energy, so counts and shares are approximate.", "A shell's centre is the mean energy of the middle 80% of its filled states, over all its element's atoms, and its marks are the means around their 10% and 90% points. Its count includes its share of the bonds, so a formally empty shell has one too.", "What a shell has below the lowest energy that is counted, as in the 2s bands of N, O and F, is left out, so its count can be short.", "Energies are from the valence-band top, and states are counted down to −12 eV. A shell may have gaps between its marks, so its centre is a mean and needn't be a level. Weight in a distant band can pull a mark far out, and the centre too.", "The U lowers the filled states of the shell that it acts on and raises the empty ones, so these figures depend on its size.", "The shares of the highest filled and the lowest empty state are means over any states that are degenerate with them. Those within 0.3 eV can differ, since a flatter band nearby can outweigh that state.", "The rest of the states lies in shells that aren't named, such as most elements' outer s, or in no orbital, as between the atoms. Most metals' empty p shells aren't projected on, so their neighbours' counts and shares take in part of that weight.", "These states are calculated without spin–orbit coupling, which would split Pt 5d.", "The remaining notes are on the crystal's structure and ground state.", "In our tests on ten oxides and oxychlorides of divalent Cu, the gap in r²SCAN with a U missed measured ones by 0.4 eV on average, and was from 1.0 too narrow to 0.4 too wide.", "r²SCAN+U can choose the wrong magnetic order, or give one to a crystal that really has none.", "Where Cu is beyond divalent, the gap and the moments can be false: r²SCAN with a U gave both to LaCuO₃, whose films are paramagnetic metals (Wang et al., arXiv:2504.07369, 2025)."], "caution": "The crystal's structure or ground state is in some doubt; see the notes after the results.", "structure": {"cell": {"a": 5.859, "b": 5.987, "c": 8.759}, "sites": [["Cu", "4e", 0, 0.25, 0.6479], ["Ni", "4c", 0.25, 0.25, 0.25], ["Pt", "4a", 0, 0, 0], ["O", "8h", 0, 0.0129, 0.2294], ["O", "8i", 0.2318, 0.25, 0.013]], "relaxed_in": "r²SCAN+U (U = 3 eV on Cu and 2.4 eV on Ni)", "starting_structure": "a calculated one from the Alexandria database"}, "values": {"filled_shells": {"Cu 3d": {"electrons_per_atom": 9.3, "centre_eV": -3.93, "lower_mark_eV": -6.2, "upper_mark_eV": -2.0}, "Ni 3d": {"electrons_per_atom": 8.2, "centre_eV": -3.24, "lower_mark_eV": -6.1, "upper_mark_eV": -1.6}, "Pt 5d": {"electrons_per_atom": 7.6, "centre_eV": -4.25, "lower_mark_eV": -7.5, "upper_mark_eV": -1.2}, "O 2p": {"electrons_per_atom": 5.0, "centre_eV": -4.42, "lower_mark_eV": -7.2, "upper_mark_eV": -1.3}}, "shares_within_0.3_eV_of_the_valence_band_top_percent": {"O 2p": 63, "Ni 3d": 15, "Pt 5d": 15, "Cu 3d": 6, "the rest": 2}, "shares_within_0.3_eV_of_the_conduction_band_bottom_percent": {"Cu 3d": 63, "O 2p": 26, "Pt 5d": 4, "Ni 3d": 3, "the rest": 4}, "shares_of_the_highest_filled_state_percent": {"O 2p": 64, "Pt 5d": 17, "Ni 3d": 13, "Cu 3d": 5, "the rest": 1}, "shares_of_the_lowest_empty_state_percent": {"Cu 3d": 76, "O 2p": 18, "Pt 5d": 3, "the rest": 4}}, "ground_state": {"method": "r²SCAN+U", "program": "our DFT code", "energy_above_hull_meV_per_atom": 24, "magnetic_order": "antiferromagnetic", "kind_of_order_is_decided_in_this_method": false}, "notes_on_the_results": {"notes": ["The remaining notes are on the crystal's structure and ground state.", "The magnetic order is undecided, since the lowest states are too close to rank with confidence.", "The electrons with a U may settle in several states, and this is the lowest that a search found in this cell.", "The ground state's band edges weren't searched for again with spin–orbit coupling, so its gap with that may be too wide."]}, "run_times": {"this_property": ["Our DFT code, r²SCAN+U single point with density of states (28 atoms, 144 k-points, 700-point k-mesh for the density of states, spin-polarised): 2.9 min on 16 vCPUs (AMD EPYC)."]}}